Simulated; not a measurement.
{"formula": "Mg3ZnSe4", "space_group": "P-43m", "property": "point defect", "of": {"defect": "Li on Zn's site"}, "method": {"name": "DD-RSH-CAM supercell at one k-point, with the atoms held where r²SCAN+rVV10 left them after a search in PBEsol, and corrected for its size", "program": "VASP 6.6.1, with our DFT code for the band gap and the permittivities, and pydefect 0.10.1 for the correction", "known_error": "Four deep acceptors' levels were 0.4 to 1.2 eV deeper than measured."}, "notes": ["Charges from +1 to −1 were calculated, in a supercell of 48 atoms whose images lie 10.1 Å apart. There, at one mean-value k-point, away from Γ, VASP relaxed nine defect structures with PBEsol, and then, with r²SCAN+rVV10, the best at each charge that the defect held. A relaxation stops, often at its first step in the second functional, once it is predicted to gain under 4 meV more in the first or 8 meV in the second, and that gain is counted. One that runs out of steps may have up to 50 meV left. The size correction (after Kumagai and Oba) uses a static permittivity of 7.3.", "VASP then ran DD-RSH-CAM on four of the defect's structures and on the perfect cell, with the atoms held. Those are the states that were stable in r²SCAN or might become so, and the hybrid hasn't tested any other charge. The valence-band top is the perfect cell's highest level, moved by r²SCAN's step from its k-point to the true top, and the gap of 4.1 eV is DD-RSH-CAM's by our DFT code. DD-RSH-CAM's share of exact exchange falls from 100% at short range to 21% at long range, which is the inverse of the crystal's electronic permittivity, and is half way between at 0.4 Å.", "This Li has no valence electron left to give once the defect's charge is −1, so at +1 the further holes are on the host's atoms. Only the nearest neighbours are listed, so longer bonds may be left out.", "The remaining notes are on the crystal's structure and ground state.", "The gap in r²SCAN+rVV10 is typically 20 to 30% too narrow, by our tests."], "caution": "Some of these results are doubtful; see the notes after them.", "structure": {"cell": {"a": 5.857}, "sites": [["Mg", "3c", 0, 0.5, 0.5], ["Zn", "1a", 0, 0, 0], ["Se", "4e", 0.2434, 0.2434, 0.2434]], "relaxed_in": "r²SCAN+rVV10", "starting_structure": "a calculated one from the Alexandria database"}, "values": {"host_band_gap_eV": 4.12, "stable_charges": [1, -1], "further_charges_may_be_stable": true, "transition_levels": [{"charges": "+1/-1", "above_valence_band_eV": 0.86, "below_conduction_band_eV": 3.26}]}, "ground_state": {"method": "r²SCAN+rVV10", "program": "our DFT code", "energy_above_hull_meV_per_atom": 31, "magnetic_order": "none"}, "notes_on_the_results": {"notes": ["As the Fermi level rises through the gap, the defect's charge goes from +1 to −1. (+1/−1) lies 0.86 eV above the valence-band top and 3.26 eV below the conduction-band bottom. It takes more than one electron at once, but there the charge 0 lies 0.00 eV higher, so near that a negative U isn't shown.", "Counting from the valence-band top, the study from r²SCAN+rVV10's energies, in HSE06's gap of 3.2 eV, has (0/−1) at 0.81 eV. That puts (0/−1) 2.44 eV below HSE06's conduction-band bottom. That study's energy at a charge of 0 isn't plain r²SCAN's, whose self-interaction tends to spread a carrier. The trapped hole's energy is taken from its orbital, as calculated in the same structure without that carrier.", "At a charge of −1, it has 4 Se at 2.51 to 2.55 Å, where Zn had 4 Se at 2.47 Å. At a charge of +1, it has 4 Se at 2.43 to 2.59 Å, where Zn had 4 Se at 2.47 Å, and lies 0.6 Å off the site, and 2 Se atoms have moved 0.8 Å off their sites, and two Se have formed a bond of 2.44 Å.", "At a charge of +1, DD-RSH-CAM leaves a force of 0.8 eV/Å, net of any in the perfect cell, on an atom, so that state might gain up to some tenths of an eV by relaxing. With self-interaction taken out, the study in r²SCAN traps a hole 0.81 eV from the valence-band top, at a charge of 0. Methods can differ by half an eV or more on such a carrier, even on one structure.", "No starting structure put a second hole into the first one's distortion, so a state with two may lie lower than any here, which would deepen its level or add one."]}, "run_times": {"this_property": ["Our DFT code, r²SCAN DFPT permittivity and Born charges with their ground state (8 atoms, 5×5×5 k-mesh, further k-points of its own for the field's response): 39 s on 4 vCPUs (Intel Xeon Platinum 8259CL).", "Our DFT code, RPA@r²SCAN dielectric matrix at one q-point with its ground state (8 atoms, 4 k-points, 838 empty bands, 150 eV screening cutoff): 11 s on 16 vCPUs (AMD EPYC).", "Our DFT code, DD-RSH-CAM single point (8 atoms, 54 k-points): 12 s on 16 vCPUs (AMD EPYC).", "Our DFT code, r²SCAN single point, 2 runs (8 atoms): 7 s (54 k-points) and 27 s (256 k-points) on 4 vCPUs.", "Our DFT code, r²SCAN single point with band energies, 3 runs (8 atoms): from 4 s (54 k-points, bands at 2 k-points) to 9 s (54 k-points, bands at 19 k-points) on 4 vCPUs, summing to 21 s.", "Our DFT code, HSE06 single point (8 atoms, 54 k-points): 9 s on 16 vCPUs (AMD EPYC).", "Our DFT code, r²SCAN DFPT Γ-point phonons, permittivity and Born charges with their ground state (8 atoms, 5×5×5 k-mesh, further k-points of its own for the field's response): 71 s on 4 vCPUs (Intel Xeon 6975P-C).", "pydefect, finite-size charge corrections, 16 runs: 2 to 3 s each on 4 vCPUs (AMD EPYC), summing to 38 s.", "Its runs, timed or not, include those on the perfect crystal, and the semilocal search for the defect's structures."]}}